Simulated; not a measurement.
{"formula": "C10H19Cl2N5O2", "space_group": "P2_1", "property": "electric field gradients and quadrupole couplings", "method": {"name": "r²SCAN+rVV10", "program": "dft", "known_error": "In our tests on 74 crystals, 83 quadrupole couplings of various elements lay typically 10% from the measured ones, and within 25% four times in five, though small ones can be far off."}, "notes": ["The gradients are for atoms at rest. Vzz is the tensor's principal value of largest size. A coupling is the size of eQVzz/h, for the isotope's tabulated quadrupole moment Q (Stone, IAEA, INDC(NDS)-0833, 2021). A site's number counts its element's sites in the structure's order.", "Our tests had no ²H, and no ¹⁴N in a molecule. Where water or a CH₃, NH₃ or NH₄ group turns, a measured coupling is an average, and can be far smaller.", "The remaining notes are on the crystal's structure and ground state.", "In a crystal of molecules, the gap in r²SCAN+rVV10 was typically 35 to 45% narrower than by G₀W₀ in our tests."], "caution": "Some of these results are doubtful; see the notes after them.", "structure": {"cell": {"a": 7.462, "b": 7.329, "c": 13.774, "beta": 105.79}, "sites": [["C", "2a", 0.0245, 0, 0.1529], ["C", "2a", 0.1191, 0.3546, 0.8726], ["C", "2a", 0.1566, 0.2171, 0.814], ["C", "2a", 0.2098, 0.5443, 0.4378], ["C", "2a", 0.2222, 0.9274, 0.1628], ["C", "2a", 0.2602, 0.605, 0.2059], ["C", "2a", 0.279, 0.5787, 0.5506], ["C", "2a", 0.292, 0.3998, 0.608], ["C", "2a", 0.2962, 0.4576, 0.2864], ["C", "2a", 0.3438, 0.182, 0.967], ["H", "2a", 0.008, 0.6076, 0.9041], ["H", "2a", 0.0212, 0.0616, 0.2246], ["H", "2a", 0.0128, 0.6453, 0.563], ["H", "2a", 0.0945, 0.1817, 0.7361], ["H", "2a", 0.1389, 0.8258, 0.542], ["H", "2a", 0.1564, 0.3328, 0.5918], ["H", "2a", 0.1913, 0.7274, 0.6566], ["H", "2a", 0.1701, 0.374, 0.2708], ["H", "2a", 0.2341, 0.8755, 0.0906], ["H", "2a", 0.2425, 0.4079, 0.0305], ["H", "2a", 0.2875, 0.8108, 0.309], ["H", "2a", 0.3228, 0.0377, 0.1874], ["H", "2a", 0.3421, 0.4253, 0.6888], ["H", "2a", 0.3416, -0.01, 0.8525], ["H", "2a", 0.3879, 0.3085, 0.5849], ["H", "2a", 0.4142, 0.6468, 0.5692], ["H", "2a", 0.4085, 0.3724, 0.2744], ["H", "2a", 0.4512, 0.1332, 0.0312], ["H", "2a", 0.4779, 0.5189, 0.4325], ["O", "2a", 0.0416, 0.5342, 0.3961], ["O", "2a", 0.2235, 0.5592, 0.1159], ["N", "2a", 0.1448, 0.7027, 0.5793], ["N", "2a", 0.238, 0.3286, 0.9675], ["N", "2a", 0.2702, 0.7791, 0.235], ["N", "2a", 0.2959, 0.1134, 0.8743], ["N", "2a", 0.3423, 0.5186, 0.39], ["Cl", "2a", 0.2498, 0.0068, 0.438], ["Cl", "2a", 0.3594, 0.7318, 0.805]], "relaxed_in": "r²SCAN+rVV10", "starting_structure": "a measured one from the Crystallography Open Database"}, "values": {"sites": {"C1": {"Vzz_1e21_V_per_m2": 1.13, "asymmetry": 0.95}, "C2": {"Vzz_1e21_V_per_m2": -2.44, "asymmetry": 0.38}, "C3": {"Vzz_1e21_V_per_m2": -2.53, "asymmetry": 0.46}, "C4": {"Vzz_1e21_V_per_m2": 3.66, "asymmetry": 0.38}, "C5": {"Vzz_1e21_V_per_m2": 3.03, "asymmetry": 0.52}, "C6": {"Vzz_1e21_V_per_m2": 3.67, "asymmetry": 0.38}, "C7": {"Vzz_1e21_V_per_m2": 3.33, "asymmetry": 0.29}, "C8": {"Vzz_1e21_V_per_m2": 1.38, "asymmetry": 0.19}, "C9": {"Vzz_1e21_V_per_m2": 2.98, "asymmetry": 0.53}, "C10": {"Vzz_1e21_V_per_m2": -2.16, "asymmetry": 0.03}, "H1": {"Vzz_1e21_V_per_m2": 2.73, "asymmetry": 0.04, "isotope": "2H", "quadrupole_coupling_size_MHz": 0.189, "highest_NQR_line_MHz": 0.143}, "H2": {"Vzz_1e21_V_per_m2": 2.73, "asymmetry": 0.04, "isotope": "2H", "quadrupole_coupling_size_MHz": 0.188, "highest_NQR_line_MHz": 0.143}, "H3": {"Vzz_1e21_V_per_m2": 2.64, "asymmetry": 0.05, "isotope": "2H", "quadrupole_coupling_size_MHz": 0.182, "highest_NQR_line_MHz": 0.139}, "H4": {"Vzz_1e21_V_per_m2": 2.77, "asymmetry": 0.1, "isotope": "2H", "quadrupole_coupling_size_MHz": 0.192, "highest_NQR_line_MHz": 0.148}, "H5": {"Vzz_1e21_V_per_m2": 2.8, "asymmetry": 0.02, "isotope": "2H", "quadrupole_coupling_size_MHz": 0.193, "highest_NQR_line_MHz": 0.146}, "H6": {"Vzz_1e21_V_per_m2": 2.76, "asymmetry": 0.04, "isotope": "2H", "quadrupole_coupling_size_MHz": 0.191, "highest_NQR_line_MHz": 0.145}, "H7": {"Vzz_1e21_V_per_m2": 2.49, "asymmetry": 0.02, "isotope": "2H", "quadrupole_coupling_size_MHz": 0.172, "highest_NQR_line_MHz": 0.13}, "H8": {"Vzz_1e21_V_per_m2": 2.68, "asymmetry": 0.08, "isotope": "2H", "quadrupole_coupling_size_MHz": 0.185, "highest_NQR_line_MHz": 0.143}, "H9": {"Vzz_1e21_V_per_m2": 2.71, "asymmetry": 0.05, "isotope": "2H", "quadrupole_coupling_size_MHz": 0.187, "highest_NQR_line_MHz": 0.143}, "H10": {"Vzz_1e21_V_per_m2": 2.44, "asymmetry": 0.16, "isotope": "2H", "quadrupole_coupling_size_MHz": 0.168, "highest_NQR_line_MHz": 0.133}, "H11": {"Vzz_1e21_V_per_m2": 3.23, "asymmetry": 0.17, "isotope": "2H", "quadrupole_coupling_size_MHz": 0.223, "highest_NQR_line_MHz": 0.177}, "H12": {"Vzz_1e21_V_per_m2": 2.62, "asymmetry": 0.06, "isotope": "2H", "quadrupole_coupling_size_MHz": 0.181, "highest_NQR_line_MHz": 0.139}, "H13": {"Vzz_1e21_V_per_m2": 2.73, "asymmetry": 0.03, "isotope": "2H", "quadrupole_coupling_size_MHz": 0.189, "highest_NQR_line_MHz": 0.143}, "H14": {"Vzz_1e21_V_per_m2": 2.53, "asymmetry": 0.16, "isotope": "2H", "quadrupole_coupling_size_MHz": 0.175, "highest_NQR_line_MHz": 0.138}, "H15": {"Vzz_1e21_V_per_m2": 2.83, "asymmetry": 0.05, "isotope": "2H", "quadrupole_coupling_size_MHz": 0.196, "highest_NQR_line_MHz": 0.149}, "H16": {"Vzz_1e21_V_per_m2": 2.61, "asymmetry": 0.07, "isotope": "2H", "quadrupole_coupling_size_MHz": 0.18, "highest_NQR_line_MHz": 0.138}, "H17": {"Vzz_1e21_V_per_m2": 2.53, "asymmetry": 0.08, "isotope": "2H", "quadrupole_coupling_size_MHz": 0.175, "highest_NQR_line_MHz": 0.135}, "H18": {"Vzz_1e21_V_per_m2": 2.72, "asymmetry": 0.09, "isotope": "2H", "quadrupole_coupling_size_MHz": 0.188, "highest_NQR_line_MHz": 0.146}, "H19": {"Vzz_1e21_V_per_m2": 3.11, "asymmetry": 0.21, "isotope": "2H", "quadrupole_coupling_size_MHz": 0.215, "highest_NQR_line_MHz": 0.172}, "O1": {"Vzz_1e21_V_per_m2": -14.2, "asymmetry": 0.28, "isotope": "17O", "quadrupole_coupling_size_MHz": 8.79, "highest_NQR_line_MHz": 2.6}, "O2": {"Vzz_1e21_V_per_m2": -13.5, "asymmetry": 0.58, "isotope": "17O", "quadrupole_coupling_size_MHz": 8.33, "highest_NQR_line_MHz": 2.36}, "N1": {"Vzz_1e21_V_per_m2": 2.33, "asymmetry": 0.21, "isotope": "14N", "quadrupole_coupling_size_MHz": 1.15, "highest_NQR_line_MHz": 0.925}, "N2": {"Vzz_1e21_V_per_m2": 3.09, "asymmetry": 0.84, "isotope": "14N", "quadrupole_coupling_size_MHz": 1.53, "highest_NQR_line_MHz": 1.47}, "N3": {"Vzz_1e21_V_per_m2": -6.91, "asymmetry": 0.33, "isotope": "14N", "quadrupole_coupling_size_MHz": 3.41, "highest_NQR_line_MHz": 2.84}, "N4": {"Vzz_1e21_V_per_m2": 2.83, "asymmetry": 0.83, "isotope": "14N", "quadrupole_coupling_size_MHz": 1.4, "highest_NQR_line_MHz": 1.34}, "N5": {"Vzz_1e21_V_per_m2": -7.6, "asymmetry": 0.32, "isotope": "14N", "quadrupole_coupling_size_MHz": 3.76, "highest_NQR_line_MHz": 3.11}, "Cl1": {"Vzz_1e21_V_per_m2": 1.1, "asymmetry": 0.89, "Vzz_axis": "at 21° to the line to its nearest atom, an H", "isotope": "35Cl", "quadrupole_coupling_size_MHz": 2.18, "highest_NQR_line_MHz": 1.22}, "Cl2": {"Vzz_1e21_V_per_m2": -2.4, "asymmetry": 0.4, "Vzz_axis": "at 85° to the line to its nearest atom, an H", "isotope": "35Cl", "quadrupole_coupling_size_MHz": 4.73, "highest_NQR_line_MHz": 2.43}}}, "ground_state": {"method": "r²SCAN+rVV10", "program": "dft", "energy_above_hull_meV_per_atom": 134, "magnetic_order": "none"}, "notes_on_the_results": {"notes": ["By Löwdin's projections, Cl1's p orbital along the axis of Vzz holds 1.88 electrons, and the two across it 1.91 each on average; Cl2's p orbital along the axis of Vzz holds 1.94 electrons, and the two across it 1.87 each on average. These counts move charge from anions to cations, so they compare only between sites with like neighbours, and to about 0.03 electron. In our tests an imbalance of under 0.2 electron followed the gradient poorly.", "Where the asymmetry is near 1, Vzz's sign and axis say little."]}, "run_times": {"this_property": ["r²SCAN+rVV10 single point with electric field gradients (76 atoms, 60 k-points): 53 s on 16 vCPUs (Intel Xeon).", "r²SCAN+rVV10 single point (76 atoms, 60 k-points): 41 s on 16 vCPUs (AMD EPYC).", "Together these used 25 vCPU-minutes."]}}